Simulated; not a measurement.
{"formula": "GaO", "space_group": "P4_12_12", "property": "Seebeck coefficient against doping and temperature", "of": {"carriers": "holes"}, "method": {"name": "Boltzmann equation at a constant relaxation time, on r²SCAN's bands with spin–orbit coupling", "program": "The DFT code and BoltzTraP2 26.3.1"}, "notes": ["BoltzTraP2 interpolated the bands from 147 k-points that symmetry leaves distinct, and misses further points near the edges by about 2 meV.", "Each mass is that of one parabolic band with as many holes and the same conductivity or Seebeck coefficient.", "The values without an axis are for grains of all orientations side by side.", "While one sign of carrier conducts, the coefficient depends on how the relaxation time changes with energy, and not on its length. The second set of values has scattering in proportion to the density of states, which in doped crystals missed measurements by more, nearly always falling short, and sometimes had the wrong sign.", "Doping only moves the Fermi level in the static crystal's bands, which is crude at 10²¹ per cm³. Phonon drag and polarons are left out, and whether the crystal can be so doped or so heated isn't calculated.", "The remaining notes are on the crystal's structure and ground state.", "The crystal lies 61 meV per atom above another structure of this formula, one from our own calculations in space group Pbca.", "The gap in r²SCAN is typically 20 to 30% too narrow, by our tests."], "caution": "Some of these results are doubtful; see the notes after them.", "values": {"net_doping_per_cm3": [1e+18, 1e+19, 1e+20, 1e+21], "seebeck_coefficient_microvolt_per_K": {"300 K": [824, 626, 427, 226], "600 K": [854, 656, 457, 255], "900 K": [864, 666, 467, 265]}, "seebeck_coefficient_with_scattering_by_density_of_states_microvolt_per_K": {"300 K": [831, 633, 434, 234], "600 K": [875, 676, 478, 277], "900 K": [897, 699, 500, 300]}, "seebeck_coefficient_by_axis_microvolt_per_K": {"a": {"300 K": [826, 627, 428, 226], "600 K": [853, 654, 456, 253], "900 K": [861, 662, 464, 262]}, "c": {"300 K": [820, 621, 423, 224], "600 K": [857, 658, 460, 258], "900 K": [873, 675, 476, 275]}}, "conductivity_over_relaxation_time_1e18_per_ohm_m_s": {"300 K": [0.0035, 0.035, 0.35, 3.6], "600 K": [0.0038, 0.038, 0.38, 3.8], "900 K": [0.0036, 0.036, 0.36, 3.6]}, "conductivity_over_relaxation_time_by_axis_1e18_per_ohm_m_s": {"a": {"300 K": [0.0039, 0.039, 0.39, 4.1], "600 K": [0.0042, 0.042, 0.42, 4.2], "900 K": [0.004, 0.04, 0.4, 4.0]}, "c": {"300 K": [0.0027, 0.027, 0.27, 2.8], "600 K": [0.0029, 0.029, 0.29, 2.9], "900 K": [0.0029, 0.029, 0.29, 2.9]}}, "fermi_level_below_the_valence_band_top_eV": {"300 K": [-0.19, -0.13, -0.07, 0.0], "600 K": [-0.42, -0.3, -0.18, -0.05], "900 K": [-0.65, -0.47, -0.29, -0.11]}, "conductivity_mass_in_electron_masses": {"300 K": [8.1, 8.1, 8.1, 7.8], "600 K": [7.5, 7.5, 7.5, 7.4], "900 K": [7.8, 7.8, 7.8, 7.9]}, "seebeck_mass_in_electron_masses": {"300 K": [13, 13, 13, 12], "600 K": [8.1, 8.1, 8.1, 7.6], "900 K": [5.9, 5.9, 5.8, 5.5]}, "highest_power_factor_over_relaxation_time_1e10_W_per_m_K2_s": {"300 K": 18, "600 K": 25, "900 K": 25}, "doping_at_that_power_factor_per_cm3": {"300 K": 1e+21, "600 K": 1e+21, "900 K": 1e+21}, "seebeck_coefficient_at_that_power_factor_microvolt_per_K": {"300 K": 226, "600 K": 255, "900 K": 265}, "gap_of_these_bands_eV": 4.08}, "structure": {"cell": {"a": 5.351, "c": 8.961}, "sites": [["Ga", "8b", 0.0532, 0.1641, 0.1523], ["O", "8b", 0.0587, 0.7375, 0.4604]], "relaxed_in": "r²SCAN", "starting_structure": "a calculated one from the Alexandria database"}, "ground_state": {"method": "r²SCAN", "program": "dft", "energy_above_hull_meV_per_atom": 61, "magnetic_order": "none"}, "notes_on_the_results": {"notes": ["The holes are so heavy that they may hop rather than move in bands, which the calculation assumes.", "The bands have a gap of 4.08 eV, against a gap of 4.09 eV without spin–orbit coupling.", "Within 0.3 eV of their top, the valence bands have maxima at Γ (one valley) and at a point near k = (0.29, 0, 0.5) (one valley, 0.05 eV lower). Here k is in the reciprocal axes of the conventional cell. Valleys with a barrier of under 15 meV between them count as one.", "The highest power factor is sought among the dopings of 10¹⁷ to 10²¹ per cm³ that give the coefficient the carriers' own sign, and leave the Fermi level within 0.5 eV of the gap. At 300, 600 and 900 K it is still rising at one of those limits."], "on_the_method": {"known_error": "In our only tests with gaps over 1 eV in r²SCAN, on three oxides and TiCoSb, whose gaps reach 2.2 eV, it fell short of all 14 measured coefficients, typically by a third."}}, "run_times": {"this_property": ["r²SCAN+SOC single point with band energies, 3 runs (16 atoms, 36 k-points): from 20 s (bands at 24 k-points) to 74 s (bands at 122 k-points) on 16 vCPUs (AMD EPYC), summing to 2.0 min.", "BoltzTraP2, band interpolation and Boltzmann transport (16 atoms, 16 bands, 147 irreducible k-points): 8 s on 4 vCPUs (AMD EPYC).", "BoltzTraP2, band interpolation and search for valleys (16 atoms, 16 bands, 147 irreducible k-points): 2 s on 4 vCPUs (Intel Xeon).", "Together these used 33 vCPU-minutes."]}}